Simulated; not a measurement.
{"formula": "Tm4Rh7Ge6", "space_group": "Im-3m", "property": "electric field gradients and quadrupole couplings", "method": {"name": "r²SCAN", "program": "our DFT code", "known_error": "In our tests on 74 crystals, 83 quadrupole couplings of various elements lay typically 10% from the measured ones, and within 25% four times in five, though small ones can be far off."}, "notes": ["The gradients are for atoms at rest. Vzz is the tensor's principal value of largest size. A coupling is the size of eQVzz/h, for the isotope's tabulated quadrupole moment Q (Stone, IAEA, INDC(NDS)-0833, 2021). A site's number counts its element's sites in the structure's order.", "In our tests on five metals of lanthanides with 4f in the core, each relaxed in both codes, our DFT code's and VASP's gradients at atoms other than the lanthanide and Pt differed by up to a quarter, and small ones and their asymmetries by more.", "Any hyperfine field from the 4f moments of Tm is left out.", "The remaining notes are on the crystal's structure and ground state.", "Tm is calculated as trivalent, with its 4f electrons held in the core, so their moment and levels are left out. Its PAW file is pslibrary's, regenerated with an added f projector that was set by agreement with VASP."], "caution": "Some of these results are doubtful; see the notes after them.", "values": {"sites": {"Tm": {"Vzz_1e21_V_per_m2": null}, "Rh1": {"Vzz_1e21_V_per_m2": 0.0}, "Rh2": {"Vzz_1e21_V_per_m2": 1.09, "asymmetry": 0.0}, "Ge": {"Vzz_1e21_V_per_m2": 2.76, "asymmetry": 0.0, "Vzz_axis": "along ⟨100⟩ (towards a neighbouring Rh)", "isotope": "73Ge", "quadrupole_coupling_size_MHz": 13.1, "highest_NQR_line_MHz": 2.18}}}, "structure": {"cell": {"a": 8.277}, "sites": [["Tm", "8c", 0.25, 0.25, 0.25], ["Rh", "2a", 0, 0, 0], ["Rh", "12d", 0.25, 0, 0.5], ["Ge", "12e", 0.32, 0, 0]], "relaxed_in": "r²SCAN", "starting_structure": "a calculated one from the Open Quantum Materials Database"}, "ground_state": {"method": "r²SCAN", "program": "our DFT code", "energy_above_hull_meV_per_atom": 0, "magnetic_order_without_4f_moments": "none"}, "notes_on_the_results": {"notes": ["In 10²¹ V/m², Vzz comes out as +27.7 (asymmetry 0.00) at Tm. That isn't given as a value, since the 4f electrons are frozen as a round shell, which leaves out their own gradient.", "Among the atoms of Ge, Vzz lies along 3 different directions.", "By Löwdin's projections, Ge's p orbital along the axis of Vzz holds 0.95 electrons, and the two across it 1.01 each on average. These counts move charge from anions to cations, so they compare only between sites with like neighbours, and to about 0.03 electron. In our tests an imbalance of under 0.2 electron followed the gradient poorly.", "At Rh2, a coarser mesh of k-points may change the gradient by up to a quarter, or by 0.04 × 10²¹ V/m² where it is small."]}, "run_times": {"this_property": ["Our DFT code, r²SCAN single point with electric field gradients (17 atoms, 9×9×9 k-mesh): 13 s on 16 vCPUs (AMD EPYC).", "Our DFT code, r²SCAN single point with electric field gradients (17 atoms, 7×7×7 k-mesh): 20 s on 4 vCPUs (AMD EPYC).", "Our DFT code, r²SCAN single point (17 atoms, 7×7×7 k-mesh): 31 s on 4 vCPUs (AMD EPYC).", "Together these used 6.9 vCPU-minutes."]}}